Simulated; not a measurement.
{"formula": "C18H16N4Pt", "space_group": "C2/c", "property": "spin–orbit splittings at the band edges", "method": {"name": "r²SCAN with spin–orbit coupling", "program": "dft", "known_error": "In our tests on 11 semiconductors with no atom heavier than tellurium, r²SCAN's split-off energies were typically 5% under the measured ones (in Carrier and Wei, arXiv:cond-mat/0403409), while its gaps are usually too narrow, and its spin splittings have had only one test against measurement (Sakano et al., arXiv:1205.3005)."}, "notes": ["The bands, and so the gap, were made self-consistent with spin–orbit coupling, with no atom moved.", "The crystal has an inversion, which with time reversal keeps every level twofold, so no band's spins are split.", "Coordinates of k are in the reciprocal axes of the conventional cell.", "The remaining notes are on the crystal's structure and ground state.", "In a crystal of molecules, the gap in r²SCAN+rVV10 was typically 35 to 45% narrower than by G₀W₀ in our tests."], "structure": {"cell": {"a": 14.481, "b": 11.023, "c": 9.885, "beta": 107.29}, "sites": [["N", "8f", 0.0656, 0.1725, 0.3796], ["N", "8f", 0.168, 0.3439, 0.1085], ["H", "8f", 0.0184, 0.4662, 0.9127], ["H", "8f", 0.0648, 0.2422, 0.8663], ["H", "8f", 0.0956, 0.3381, 0.6011], ["H", "8f", 0.1108, 0.4665, 0.8233], ["H", "8f", 0.1718, 0.1258, 0.0679], ["H", "8f", 0.1782, 0.3594, 0.5049], ["H", "8f", 0.2164, 0.2875, 0.6744], ["H", "8f", 0.2197, 0.0762, 0.6839], ["Pt", "4e", 0, 0.333, 0.25], ["C", "8f", 0.0352, 0.1584, 0.8135], ["C", "8f", 0.0355, 0.064, 0.3179], ["C", "8f", 0.0367, 0.4889, 0.8173], ["C", "8f", 0.0714, 0.0473, 0.8827], ["C", "8f", 0.1056, 0.3372, 0.1599], ["C", "8f", 0.1291, 0.1765, 0.5085], ["C", "8f", 0.1412, 0.042, 0.0165], ["C", "8f", 0.1574, 0.297, 0.5764], ["C", "8f", 0.1681, 0.0688, 0.5794]], "relaxed_in": "r²SCAN+rVV10", "starting_structure": "a measured one from the Crystallography Open Database"}, "values": {"r²SCAN_gap_without_the_coupling_eV": 3.0, "r²SCAN_gap_with_the_coupling_eV": 2.99, "valence_top_at": "zone-boundary point k = (1, 0, 0)", "conduction_bottom_at": "near k = (0.38, 0, −0.56)", "valence_spin_splitting_meV": 0, "valence_spin_splitting_coefficient_α_eV_Å": 0, "conduction_spin_splitting_meV": 0, "conduction_spin_splitting_coefficient_α_eV_Å": 0}, "ground_state": {"method": "r²SCAN+rVV10", "program": "dft", "energy_above_hull_meV_per_atom": 189, "magnetic_order": "none"}, "notes_on_the_results": {"notes": ["Without the coupling, neither edge is a threefold level that lies clear of the other bands, so no split-off energy is given.", "The remaining notes are on the crystal's structure and ground state.", "Its volume ends 7% smaller than in the measured structure from which it began. The calculation leaves out thermal and zero-point expansion."]}, "run_times": {"this_property": ["r²SCAN single point, 2 runs (78 atoms): 10 s (12 k-points) and 20 s (48 k-points) on 16 vCPUs (Intel Xeon).", "r²SCAN single point with band energies, 3 runs (78 atoms, 12 k-points): from 12 s (bands at 17 k-points) to 45 s (bands at 54 k-points) on 16 vCPUs, summing to 73 s.", "r²SCAN+SOC single point with band energies (78 atoms, 12 k-points, with a search for the band edges over many further k-points): 32 s on 16 vCPUs (Intel Xeon).", "Together these used 36 vCPU-minutes."]}}